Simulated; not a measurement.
{"formula": "Li2MgCrF6", "space_group": "P1", "property": "relaxed structure and formation energy", "method": {"name": "r²SCAN+U (U = 1 eV on Cr)", "program": "dft", "known_error": "On oxides and halides with a U in our tests, it missed measured formation enthalpies by 0.03 eV per atom and volumes by 1% on average. Its competing phases and elements may have used any of our builds. Put on one zero, their energies agreed within 0.13 meV per atom in nine of ten, but about one magnetic run in fifty ended in another state."}, "notes": ["A learned potential took the relaxation's first steps, and DFT finished it. No distortion of lower symmetry was looked for, except any that an order of spins or orbitals brings, so the crystal may be unstable against one.", "The hull is built from a list of measured and predicted phases of these elements, in the same method. Most of those were relaxed by a learned potential and then loosely by DFT, which in a few left the potential's cell as it was.", "The energies of the metals with a U, and of O₂, F₂ and Cl₂, each have a shift that is fitted to measured formation enthalpies.", "In our tests on fluorides of Cr and Co, the method favoured the metal's higher valence by about 0.2 eV per metal atom, which bears on the energy above the hull.", "A label such as Li1 counts that element's sites, in the structure's order.", "The formation energy is relative to bcc Li, hcp Mg, Cr's fitted energy and F₂'s fitted energy.", "Our list of phases has no other structure of this formula, so none was compared.", "In our tests on five chlorides and bromides, the gap in r²SCAN with a U was up to 1.5 eV too narrow. We have tested no fluoride, whose gap may be several eV too narrow.", "r²SCAN+U can choose the wrong magnetic order, or give one to a crystal that really has none."], "caution": "Some of these results are doubtful; see the notes after them.", "values": {"formation_energy_eV_per_atom": -3.203, "energy_above_hull_meV_per_atom": 55, "band_gap_eV": 2.35, "gap_is_direct": false, "least_direct_gap_eV": 2.39, "density_g_per_cm3": 3.2, "volume_Å3_per_atom": 10.58, "magnetic_order": "ferromagnetic", "kind_of_order_is_decided_in_this_method": false, "net_moment_μB_per_formula_unit": 4.0, "dimensions_of_bonding": 3, "is_polar": true, "nearest_neighbours_Å": {"Li–F": 1.86, "Mg–F": 1.96, "Cr–F": 1.98}, "neighbours": {"Li1": "6 F (4 at 1.86 to 2.04 and 2 at 2.34 to 2.44 Å) [LiF₆ octahedron, uneven bonds, angles 71 to 116°]", "Li2": "6 F (4 at 1.87 to 2.01 and 2 at 2.34 to 2.59 Å) [LiF₆ octahedron, uneven bonds, angles 69 to 109°]", "Mg": "6 F at 1.96 to 2.01 Å [MgF₆ octahedron, angles 82 to 99°]", "Cr": "6 F (4 at 1.98 to 2.02 and 2 at 2.35 to 2.40 Å) [CrF₆ octahedron, uneven bonds, angles 80 to 102°]", "F1, F4, F5 and F6": "2 Li (1 at 1.88 to 1.96 and 1 at 2.34 to 2.59 Å), 1 Cr at 1.98 to 2.02 Å and 1 Mg at 1.99 to 2.01 Å", "F2 and F3": "2 Li at 1.86 to 2.04 Å, 1 Mg at 1.96 to 1.99 Å and 1 Cr at 2.35 to 2.40 Å"}, "shortest_distances_of_other_pairs_Å": {"Li–Cr": 2.94, "Li–Mg": 2.94, "Li–Li": 3.58, "Mg–Cr": 3.62}, "lowest_mixture_of_other_formulas": [{"formula": "Li3CrF6", "space_group": "C2/c", "share_of_atoms": 0.667, "formation_energy_eV_per_atom": -3.155, "structure_is_from": "the Materials Project"}, {"formula": "MgF2", "space_group": "P4_2/mnm", "share_of_atoms": 0.3, "formation_energy_eV_per_atom": -3.849, "structure_is_from": "the Materials Project"}, {"formula": "Cr", "share_of_atoms": 0.033}], "energy_above_that_mixture_meV_per_atom": 55}, "structure": {"cell": {"a": 4.987, "b": 5.162, "c": 5.352, "alpha": 64.52, "beta": 89.83, "gamma": 61.61}, "sites": [["Li", "1a", 0, 0, 0], ["Li", "1a", 0.4913, 0.9844, 0.51], ["Mg", "1a", 0.2762, 0.4326, 0.88], ["Cr", "1a", 0.773, 0.4326, 0.3723], ["F", "1a", 0.0337, 0.5805, 0.1413], ["F", "1a", 0.2115, 0.8849, 0.7048], ["F", "1a", 0.3382, 0.9902, 0.1601], ["F", "1a", 0.5459, 0.2573, 0.647], ["F", "1a", 0.679, 0.2514, 0.1471], ["F", "1a", 0.8819, 0.5595, 0.6465]], "relaxed_in": "r²SCAN+U (U = 1 eV on Cr)", "before_relaxation": {"source": "a calculated one from the Alexandria database", "space_group": "P1", "cell": {"a": 5.105, "b": 5.237, "c": 5.47, "alpha": 64.06, "beta": 89.83, "gamma": 61.36}, "sites": [["Li", "1a", 0, 0, 0], ["Li", "1a", 0.4925, 0.9858, 0.5092], ["Mg", "1a", 0.2789, 0.4292, 0.88], ["Cr", "1a", 0.7758, 0.4298, 0.3735], ["F", "1a", 0.0427, 0.5699, 0.1439], ["F", "1a", 0.2066, 0.8871, 0.6988], ["F", "1a", 0.3478, 0.9796, 0.1594], ["F", "1a", 0.5477, 0.2556, 0.6501], ["F", "1a", 0.6781, 0.25, 0.1478], ["F", "1a", 0.8871, 0.5532, 0.6502]]}}, "notes_on_the_results": {"notes": ["The lowest orders that were compared lie within 1 meV per magnetic atom of each other, so in this method the crystal would order only below about 10 K, if at all, unless other pairs of spins couple more strongly.", "Through its 6 F, Li1 shares a face with 1 Cr, edges with 3 Mg, and corners with 6 Li (Li–F–Li 119 to 139°) and 3 Cr. Through its 6 F, Li2 shares a face with 1 Mg, edges with 3 Cr, and corners with 6 Li (Li–F–Li 119 to 139°) and 3 Mg. Through its 6 F, Mg shares a face with 1 Li, edges with 3 Li, and corners with 3 Li and 6 Cr. Through its 6 F, Cr shares a face with 1 Li, edges with 3 Li, and corners with 3 Li and 6 Mg.", "The lowest calculated mixture of competing phases rests on the fitted energy of Cr, with which that metal's compounds are usually off by 0.1 eV for each of its atoms, and seldom by over 0.3. Alloys and other metal-rich compounds of Cr are left out in r²SCAN+U, and one of them might lower the mixture.", "The magnetic order is undecided, since the lowest states are too close to rank with confidence.", "Occupations of the d shells' natural orbitals, out of 1 for each spin, with U = 1 eV on Cr: Cr, majority 0.99 × 3, 0.96, 0.17 and minority 0.13, 0.07, 0.05, 0.04, 0.03.", "The electrons with a U may settle in several states, and this is the lowest that a search found in this cell.", "The band gap is indirect, from the zone-boundary point k = (0.5, 0, 0) to the zone-boundary point k = (0.5, 0.5, 0.5). Both edges of the gap belong to the majority spin. The least direct gap within one spin lies at the zone-boundary point k = (0, 0.5, 0.5). Here k is in the reciprocal axes of the conventional cell."]}, "run_times": {"relaxation_and_ground_state": ["The learned potential PET-OMat, first guess at the structure, which DFT may not use (10 atoms): 9 s on 4 vCPUs (AMD EPYC).", "r²SCAN+U single point, 13 runs (spin-polarised): from 6 s (10 atoms, 48 k-points, light settings) to 12 s (20 atoms, 32 k-points, light settings) on 4 vCPUs (AMD EPYC), summing to 2.2 min.", "r²SCAN+U single point, 2 runs (spin-polarised): 12 s (10 atoms, 392 k-points) and 25 s (20 atoms, 196 k-points) on 16 vCPUs (AMD EPYC).", "r²SCAN+U search for the lowest filling of the orbitals, 2 runs (10 atoms, 3×3×3 k-mesh, spin-polarised, light settings): 6 s each on 4 vCPUs (AMD EPYC).", "r²SCAN+U relaxation (10 atoms, 100 k-points, spin-polarised, 7 steps): 9 s on 16 vCPUs (AMD EPYC).", "r²SCAN+U single point with band energies, 2 runs (10 atoms, 392 k-points, spin-polarised): 12 s (bands at 44 k-points) and 15 s (bands at 316 k-points) on 16 vCPUs (AMD EPYC).", "Together these used 30 vCPU-minutes."]}}